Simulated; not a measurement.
{"formula": "Co2FeGe", "space_group": "Fm-3m", "property": "relaxed structure and formation energy", "method": {"name": "r²SCAN", "program": "dft", "known_error": "On magnetic metals in our tests, it missed measured formation enthalpies by 0.08 eV per atom and volumes by 2% on average."}, "notes": ["A learned potential took the relaxation's first steps, and DFT finished it. No distortion of lower symmetry was looked for, except any that an order of spins or orbitals brings, so the crystal may be unstable against one.", "The hull is built from a list of measured and predicted phases of these elements, in the same method. Most of those were relaxed by a learned potential and then loosely by DFT, which in a few left the potential's cell as it was.", "In our tests the cohesive energies of 22 transition metals missed by 0.4 eV per atom on average, and a compound carries its elements' errors in proportion.", "The states at the Fermi level are averaged over about 0.1 eV.", "Our list of phases has no other structure of this formula, so none was compared.", "r²SCAN puts the magnetic metals Cr, Fe and Co too low in energy beside many of their compounds, so one that has been made can seem unstable, most of all where that element is among its competing phases. In our tests, the formation energies of CoSb, Co₂P, Zr₂Co, HfCo₂, FeGe, FeSi and Cr₃Si lay about 0.1 to 0.2 eV per atom above measured ones, but those of Pt's alloys with Cr or Fe (CrPt₃, FePt, FePt₃ and Fe₃Pt) lay about as far below.", "r²SCAN can give a metal moments that are too large, or that the real one lacks, and can choose the wrong order."], "values": {"formation_energy_eV_per_atom": -0.205, "energy_above_hull_meV_per_atom": 0, "cohesive_energy_eV_per_atom": 4.7, "band_gap_eV": 0.0, "states_at_fermi_level_per_eV_per_atom": 0.15, "unenhanced_sommerfeld_coefficient_mJ_per_K2_per_mol_of_atoms": 0.36, "density_g_per_cm3": 8.82, "volume_Å3_per_atom": 11.59, "magnetic_order": "ferromagnetic", "kind_of_order_is_decided_in_this_method": true, "net_moment_μB_per_formula_unit": 6.0, "dimensions_of_bonding": 3, "is_polar": false, "nearest_neighbours_Å": {"Co–Fe": 2.47, "Co–Ge": 2.47}, "neighbours": {"Co": "4 Fe at 2.47 Å, 4 Ge at 2.47 Å and 6 Co at 2.85 Å", "Fe": "8 Co at 2.47 Å and 6 Ge at 2.85 Å", "Ge": "8 Co at 2.47 Å and 6 Fe at 2.85 Å"}, "lowest_mixture_of_other_formulas": [{"formula": "Fe2Co3Ge", "space_group": "P-3m1", "share_of_atoms": 0.75, "formation_energy_eV_per_atom": -0.208, "structure_is_from": "Alexandria"}, {"formula": "CoGe", "space_group": "Pnma", "share_of_atoms": 0.25, "formation_energy_eV_per_atom": -0.104, "structure_is_by_analogy": true}], "energy_above_that_mixture_meV_per_atom": -23}, "measured": ["The measured enthalpy of formation is −0.12 ± 0.022 eV per atom, at 298 K, by direct synthesis calorimetry, taken here to be of the form with space group Fm-3m (Yin et al., 2013).", "The measured magnetic order is ferromagnetic, by SQUID magnetometry, on a polycrystalline film (Vovk et al., Nanomaterials, 2021).", "The measured net moment is 5.74 μB per formula unit (quoted by Uvarov et al., arXiv:1208.2193, 2012).", "A measured enthalpy of formation is usually for about 298 K, and from the elements in their standard states. It includes zero-point motion and the heat that the compound and its elements take up from 0 K, which a calculated formation energy leaves out.", "A real order can be non-collinear, or repeat over a longer distance than any of the few arrangements that are calculated.", "A measured moment includes the orbital part, which a calculation without spin–orbit coupling leaves out.", "Measured: formation enthalpy -46.39 kJ/mol (powder, 298 K, high-temperature direct synthesis calorimetry).", "Measured: formation enthalpy -46 kJ/mol (give or take 0.022, at 298 K, by direct synthesis calorimetry).", "Measured: formation enthalpy -0.1202 eV/atom (powder, 298 K, high-temperature direct synthesis calorimetry).", "Measured: net moment 1.44 μB/atom.", "Measured: saturation moment per atom 1.427 μB (polycrystal, 1.8 K, VSM).", "Measured: saturation moment per atom 1.435 μB (full-Heusler)."], "structure": {"cell": {"a": 5.703}, "sites": [["Co", "8c", 0.25, 0.25, 0.25], ["Fe", "4a", 0, 0, 0], ["Ge", "4b", 0.5, 0.5, 0.5]], "relaxed_in": "r²SCAN", "before_relaxation": {"source": "a calculated one from the Materials Project", "space_group": "Fm-3m", "cell": {"a": 5.703}, "sites": [["Co", "8c", 0.25, 0.25, 0.25], ["Fe", "4a", 0, 0, 0], ["Ge", "4b", 0.5, 0.5, 0.5]]}}, "notes_on_the_results": {"notes": ["The formation energy is relative to ferromagnetic fcc Co (lower in r²SCAN than its usual form), ferromagnetic bcc Fe and diamond Ge.", "The relaxed crystal is itself among the listed phases, one from the Materials Project, and the Materials Project or the COD lists a sample in its space group."]}, "run_times": {"relaxation_and_ground_state": ["r²SCAN single point, 12 runs: from 6 s (4 atoms, 1,024 k-points, light settings) to 4.5 min (8 atoms, 512 k-points, spin-polarised, light settings) on 4 vCPUs (Intel Xeon), summing to 13 min.", "r²SCAN single point (16 atoms, 490 k-points, spin-polarised): 45 s on 16 vCPUs (Intel Xeon).", "r²SCAN relaxation (4 atoms, 9×9×9 k-mesh, spin-polarised, 4 steps): 46 s on 4 vCPUs (Intel Xeon).", "r²SCAN relaxation, 5 runs (spin-polarised): from 30 s (8 atoms, 500 k-points, 6 steps) to 2.0 min (16 atoms, 210 k-points, 6 steps) on 16 vCPUs, summing to 5.6 min.", "r²SCAN single point with band energies, 2 runs (4 atoms, 17×17×17 k-mesh, spin-polarised): 41 s (bands at 5 k-points) and 48 s (bands at 145 k-points) on 4 vCPUs (Intel Xeon).", "Together these used 2.7 vCPU-hours."]}}